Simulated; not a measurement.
{"formula": "SrAuGa2Al", "space_group": "Imm2", "property": "orbital make-up of the electronic states", "method": {"name": "r²SCAN, with Löwdin's projections of the states", "program": "our DFT code", "known_error": "In our tests on 61 crystals, our DFT code and VASP agreed within 0.05 eV on a centre and 1 point on a share nine times in ten, but another choice of orbitals often changes a share by 10 to 60% of itself, and typically moves a centre by 0.1 eV, or by 0.3 for an early metal's d and 0.7 for a metal's p."}, "notes": ["Our DFT code projects the states on free atoms' orbitals, made orthogonal by Löwdin's method, and our own script averages over energy, so counts and shares are approximate.", "A shell's centre is the mean energy of the middle 80% of its filled states, over all its element's atoms, and its marks are the means around their 10% and 90% points. Its count includes its share of the bonds, so a formally empty shell has one too.", "Energies are from the Fermi level, and states are counted down to −12 eV, or −17 for Ga 4s, Ga 4p and Al 3p. A shell may have gaps between its marks, so its centre is a mean and needn't be a level. Weight in a distant band can pull a mark far out, and the centre too.", "Densities of states are of both spins, and are converged to about 5%, except beside narrow peaks and in dips. Those at the Fermi level are averaged over about 0.1 eV, so beside a steep edge they take in its tail.", "The rest of the states lies in shells that aren't named, such as most elements' outer s, or in no orbital, as between the atoms. Most metals' empty p shells aren't projected on, so their neighbours' counts and shares take in part of that weight.", "The empty d shell of Sr is projected on for the shares, and not for the counts.", "The d shell of Sr is wide enough to take in part of the neighbours' states, so its weight at the Fermi level can be too high.", "These states are calculated without spin–orbit coupling, which would split Au 5d."], "structure": {"cell": {"a": 4.279, "b": 4.341, "c": 11.285}, "sites": [["Sr", "2a", 0, 0, 0], ["Au", "2a", 0, 0, 0.3784], ["Ga", "2a", 0, 0, 0.6099], ["Ga", "2b", 0, 0.5, 0.2459], ["Al", "2b", 0, 0.5, 0.7489]], "relaxed_in": "r²SCAN", "starting_structure": "a calculated one from the Alexandria database"}, "values": {"filled_shells": {"Au 5d": {"electrons_per_atom": 9.6, "centre_eV": -5.37, "lower_mark_eV": -6.3, "upper_mark_eV": -4.1}, "Ga 4s": {"electrons_per_atom": 1.2, "centre_eV": -6.45, "lower_mark_eV": -9.5, "upper_mark_eV": -2.0}, "Ga 4p": {"electrons_per_atom": 2.5, "centre_eV": -3.06, "lower_mark_eV": -7.3, "upper_mark_eV": -0.6}, "Al 3p": {"electrons_per_atom": 2.2, "centre_eV": -3.46, "lower_mark_eV": -8.2, "upper_mark_eV": -0.6}}, "states_at_the_fermi_level_per_eV_per_atom": 0.32, "mean_states_per_eV_per_atom_in_ranges_from_the_fermi_level": {"−1.5 to 0 eV": 0.42, "−0.3 to 0 eV": 0.32, "0 to 0.3 eV": 0.33, "0 to 1.5 eV": 0.27}, "shares_at_the_fermi_level_percent": {"Ga 4p": 38, "Sr 4d": 20, "Al 3p": 18, "Ga 4s": 6, "Au 5d": 5, "the rest": 13}, "states_at_the_fermi_level_per_eV_per_atom_of_its_element": {"Sr 4d": 0.32, "Au 5d": 0.077, "Ga 4s": 0.045, "Ga 4p": 0.3, "Al 3p": 0.28}}, "ground_state": {"method": "r²SCAN", "program": "our DFT code", "energy_above_hull_meV_per_atom": 0, "magnetic_order": "none"}, "notes_on_the_results": {"notes": ["Within 1.5 eV of the Fermi level the density of states, per eV and atom and averaged over about 0.1 eV, is highest (0.58) at −1.25 eV. Within 1.5 eV of the Fermi level it is lowest (0.22) at +0.75 eV."]}, "run_times": {"this_property": ["Our DFT code, r²SCAN single point with density of states, 2 runs (5 atoms, 9×9×9 k-mesh, 16×16×16 k-mesh for the density of states): 31 to 32 s each on 16 vCPUs (AMD EPYC).", "Of these, the runs added for the analysis of the shells (methods run: r²SCAN) used 8.3 vCPU-minutes.", "Of these, the runs added for the analysis of the Fermi level (methods run: r²SCAN) used 8.5 vCPU-minutes.", "A calculation may also rest on runs that weren't added for it."]}}